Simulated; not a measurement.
{"material": "amorphous SiO₂/largely crystalline HfO₂ with an oxide layer of 50% Al and 50% Ho, at 10.9×10¹⁴ cations/cm²", "family": "thinner and thicker dipole layers between amorphous silica and largely crystalline hafnia", "design": {"dopant": "Al", "codopant": "Ho", "share": 50, "cations": 12}, "added_cations_1e14_per_cm2": {"Al": 5.44, "Ho": 5.44}, "method": "Learned potentials made this structure. NEP89 quenched the two films, and PET-MAD relaxed them, and then, with every mass set to 25 u, melted the middle of the stack at 5000 K, held it at 3200 K for 4.5 ps, cooled it to 1400 K in 9 ps and then to 100 K, and relaxed it. r²SCAN in our DFT code at 500 eV (PAW, Γ point, dipole correction) then relaxed it for up to 12 steps, towards 0.12 eV/Å. Atoms tagged 0 stayed where the potentials put them, and those tagged 2 moved as one body. The undoped stacks' and crystalline oxides' values were calculated beforehand in our DFT code, with the same PAW files. A threshold shift is the vacuum step of a blank, which is the same stack with a layer of HfO₂, less this stack's. The learned potential is poor for open 4f shells, so it melted Y in place of Ho, and only the DFT relaxation tells the two apart. There Ho is trivalent, with its 4f electrons held in the core, so their levels are left out of the gap. The blank's layer has as many cations as this one. What HSE06 adds to the blank is taken from a blank with eight. No cell was tested for whether bonds still join the silica to the hafnia.", "check_against_measurements": "At this dose the method failed its check. With La, Al and Y, mean shifts from the blank were 0.37 V off, where predicting no shift gives 0.29, though the three came out in the measured order. From the stack with no layer, which wasn't the check's zero, they were 0.20 V off. The measured values were interpolated or scaled from other doses, and the other elements and quantities are unchecked at this one. Measured with Al alone, in other stacks: +40 mV for each 10¹⁴/cm² (Suarez-Segovia et al., IEEE Electron Device Letters), and +0.12 V for 0.56 nm of its oxide (Zheng et al., IEEE Transactions on Electron Devices, 2022). No measured shift was compared for Ho.", "limits": "There is no silicon channel, gate metal or fixed charge, and the layer was put at the interface by hand. The potentials have no explicit long-range electrostatics. PET-MAD's energies favour large dipoles more than r²SCAN's do, so it probably exaggerates differences between layers. The slab's free faces can set its gap. The melt's height is fixed by an assumed volume for each oxide, which the added thickness mostly repeats.", "note": "This is one small glass. Its step scatters from glass to glass by 0.6 to 1.2 V, depending on the layer, so only the mean of many is a prediction. A state's shares are as our DFT code divides it among the atoms, and another division would give other shares.", "caution": "Some of these results are doubtful; see the notes after them.", "zero_of_the_shifts": "The blank only adds HfO₂ to HfO₂, which should shift nothing, yet its vacuum step lies 0.41 ± 0.05 V from that of the stack with no layer, for an unknown cause. So the zero of these shifts is unsure by about that much, and those from the blank were mostly more negative than the measured ones. This layer's mean shift is negative from the blank and positive from the stack with no layer, so the calculation doesn't show which way it moves a threshold.", "threshold_shift_of_all_cells_V": {"mean": -0.282, "standard_error": 0.087, "cells": 128, "mean_from_the_stack_with_no_layer": 0.128}, "r2SCAN": {"vacuum_step_hafnia_less_silica_eV": 0.545, "slab_gap_eV": 3.929, "highest_filled_state_shares": {"Si": 0.0, "O": 0.94, "Hf": 0.05, "Al": 0.0, "Ho": 0.0}, "lowest_empty_state_shares": {"Si": 0.13, "O": 0.66, "Hf": 0.02, "Al": 0.12, "Ho": 0.07}, "threshold_shift_V": -1.284, "largest_force_left_eV_per_angstrom": 0.097, "dopants": {"Al": {"effective_coordination_number": 4.03, "oxygen_bond_angstrom": 1.789, "share_of_its_oxygens_on_Si": 0.74, "share_of_its_oxygens_on_Hf": 0.26}, "Ho": {"effective_coordination_number": 5.08, "oxygen_bond_angstrom": 2.229, "share_of_its_oxygens_on_Si": 0.44, "share_of_its_oxygens_on_Hf": 0.56}}, "Si_O_Si_bridges": 37, "oxygens_on_one_Si": 22, "O_O_bonds": 0}, "structure_from_the_learned_potentials": {"cell_angstrom": [10.5, 10.5, 31.0], "elements": "Si O O Si Si Si Si O O Si Si O Si O O O O O O Si O O Si O O O O Si O Si O Si O O O O O O Si O O O Si O Si O Si Si O Si O Si Si O O Si O O O O O O O Si O Si O O O O O O O O O O Hf O O O O O O Hf Hf O Hf Hf Hf Hf O Hf O O Hf Hf Hf O O O O O O Hf Hf O O O O O O O Hf O O Hf O O O O O Hf O Hf O O O O O O O Hf O Hf O Hf Hf O O O Hf O Hf Hf Al Al O O Al Ho O Ho O O O O O Ho O O Al O Ho Ho O O O O O O Al O Al Ho", "tags": "111001111100101010001101100110101000101010111000011100101001101101110101111211211211111112111211211121221121112122111221211122121221121121112211111111111111111111111111111111", "positions_angstrom": [[1.416, 10.307, 12.691], [4.708, 4.739, 10.577], [8.559, 7.767, 14.032], [3.596, 3.694, 6.618], [5.059, 10.08, 8.437], [8.899, 4.666, 11.57], [2.398, 5.618, 12.492], [8.535, 0.569, 12.1], [7.176, 2.185, 13.42], [4.846, 6.798, 16.109], [6.963, 6.134, 8.205], [6.933, 4.547, 8.495], [9.332, 9.93, 11.141], [4.485, 0.013, 5.227], [8.64, 0.324, 14.927], [4.47, 0.942, 7.741], [2.49, 0.24, 11.582], [0.477, 1.61, 7.884], [4.698, 9.013, 7.29], [1.615, 8.083, 7.076], [6.513, 0.94, 16.171], [10.426, 5.942, 9.298], [4.222, 6.594, 6.57], [8.757, 4.364, 13.12], [10.412, 4.257, 11.24], [10.227, 4.294, 7.227], [6.672, 10.283, 8.604], [7.119, 10.32, 15.183], [10.071, 2.852, 17.898], [5.058, 1.201, 6.224], [5.062, 3.021, 14.809], [3.952, 9.093, 5.826], [9.895, 10.478, 9.733], [4.401, 7.62, 5.29], [2.312, 8.982, 5.867], [0.42, 6.954, 7.004], [0.581, 10.263, 16.924], [8.428, 6.353, 7.502], [4.434, 3.414, 9.7], [5.656, 6.439, 7.313], [2.155, 9.256, 13.693], [4.059, 3.789, 8.165], [3.854, 0.75, 10.864], [3.476, 2.225, 10.308], [7.224, 3.249, 9.382], [4.502, 2.638, 5.773], [7.608, 0.792, 7.705], [0.862, 3.185, 7.702], [8.03, 2.126, 8.576], [7.432, 7.364, 10.973], [0.136, 9.392, 12.019], [0.876, 4.913, 10.131], [9.959, 5.845, 7.743], [2.048, 3.235, 6.601], [8.205, 8.788, 11.014], [10.395, 0.1, 8.138], [6.893, 7.121, 9.469], [1.39, 3.783, 9.128], [3.802, 5.15, 5.969], [4.242, 10.023, 9.824], [5.12, 0.729, 11.866], [8.996, 0.065, 7.276], [1.101, 6.223, 13.138], [6.427, 3.491, 14.072], [0.916, 9.347, 7.877], [9.061, 4.204, 14.671], [5.83, 2.555, 9.734], [6.099, 7.257, 11.894], [6.688, 1.162, 6.389], [2.137, 5.537, 10.88], [2.917, 7.122, 7.485], [8.501, 6.2, 11.317], [6.687, 2.14, 21.085], [1.44, 0.852, 21.647], [9.104, 7.6, 22.017], [6.713, 0.296, 25.773], [8.245, 1.292, 20.06], [0.565, 0.992, 13.362], [8.642, 6.072, 24.133], [9.692, 2.604, 20.617], [4.798, 3.796, 17.842], [9.907, 4.032, 23.392], [1.568, 3.509, 21.132], [0.267, 9.867, 19.145], [10.211, 6.412, 17.014], [7.504, 7.301, 19.593], [2.729, 1.813, 20.269], [5.678, 6.64, 20.881], [0.236, 2.402, 22.432], [5.24, 5.872, 24.642], [9.43, 10.285, 20.828], [5.55, 2.317, 22.832], [0.661, 8.461, 20.755], [3.553, 9.464, 24.601], [5.43, 9.834, 20.993], [10.285, 5.915, 22.93], [7.579, 7.65, 23.427], [2.213, 3.313, 18.808], [4.674, 8.25, 20.019], [2.117, 8.882, 18.665], [6.625, 4.874, 25.616], [6.013, 4.638, 13.056], [0.345, 7.573, 23.897], [5.473, 9.915, 24.582], [2.592, 7.435, 20.114], [6.41, 8.383, 21.908], [7.386, 2.739, 23.683], [6.191, 6.082, 22.794], [6.757, 10.29, 19.67], [3.096, 8.0, 22.092], [1.964, 2.536, 23.518], [3.839, 5.752, 21.031], [2.717, 0.607, 23.345], [6.038, 7.943, 24.753], [5.84, 6.973, 14.78], [9.644, 7.002, 20.137], [4.305, 3.088, 21.242], [6.358, 0.328, 22.965], [4.598, 4.159, 23.619], [9.745, 5.25, 21.1], [3.486, 6.604, 25.145], [3.029, 4.378, 22.347], [3.294, 6.513, 18.404], [2.212, 9.136, 16.707], [8.521, 9.33, 24.044], [9.865, 0.864, 23.488], [4.41, 1.492, 19.098], [8.877, 2.46, 25.722], [9.708, 2.712, 14.877], [1.813, 5.698, 23.11], [4.433, 1.35, 24.169], [0.222, 4.124, 19.411], [8.929, 0.306, 18.318], [8.155, 0.988, 24.603], [3.931, 8.143, 15.803], [10.211, 9.396, 22.683], [8.279, 4.115, 24.818], [9.111, 5.435, 18.627], [3.95, 0.556, 21.671], [7.254, 2.466, 18.566], [2.436, 7.731, 23.9], [1.431, 9.662, 23.649], [5.649, 3.175, 19.564], [3.007, 4.79, 17.63], [5.187, 5.687, 11.952], [9.381, 1.348, 13.694], [0.986, 4.993, 17.413], [3.879, 5.509, 15.751], [7.286, 5.997, 18.313], [4.622, 1.824, 16.823], [1.031, 6.14, 19.726], [8.463, 1.978, 16.841], [9.813, 5.44, 15.282], [3.111, 0.392, 16.422], [6.302, 10.024, 13.798], [5.776, 6.636, 17.4], [6.372, 5.101, 19.664], [0.13, 7.827, 13.93], [2.903, 4.257, 13.199], [9.796, 8.138, 18.368], [3.593, 4.02, 14.751], [3.752, 6.591, 12.616], [1.323, 1.855, 17.014], [7.661, 8.972, 18.179], [7.967, 3.652, 10.745], [8.128, 6.76, 16.805], [7.512, 3.959, 15.28], [2.783, 3.185, 16.045], [1.456, 0.947, 19.038], [7.072, 8.979, 16.059], [6.694, 0.756, 12.541], [0.897, 7.686, 15.989], [7.49, 7.404, 15.284], [4.481, 8.447, 13.603]]}, "structure_after_r2SCAN": {"cell_angstrom": [10.5, 10.5, 31.0], "elements": "Si O O Si Si Si Si O O Si Si O Si O O O O O O Si O O Si O O O O Si O Si O Si O O O O O O Si O O O Si O Si O Si Si O Si O Si Si O O Si O O O O O O O Si O Si O O O O O O O O O O Hf O O O O O O Hf Hf O Hf Hf Hf Hf O Hf O O Hf Hf Hf O O O O O O Hf Hf O O O O O O O Hf O O Hf O O O O O Hf O Hf O O O O O O O Hf O Hf O Hf Hf O O O Hf O Hf Hf Al Al O O Al Ho O Ho O O O O O Ho O O Al O Ho Ho O O O O O O Al O Al Ho", "tags": "111001111100101010001101100110101000101010111000011100101001101101110101111211211211111112111211211121221121112122111221211122121221121121112211111111111111111111111111111111", "positions_angstrom": [[1.366, 10.173, 12.721], [4.649, 4.653, 10.627], [8.418, 7.595, 14.098], [3.596, 3.694, 6.618], [5.059, 10.08, 8.437], [8.857, 4.544, 11.632], [2.323, 5.543, 12.556], [8.487, 0.462, 12.156], [6.995, 2.052, 13.484], [4.584, 6.7, 16.205], [6.963, 6.134, 8.205], [6.933, 4.547, 8.495], [9.298, 9.857, 11.153], [4.485, 0.013, 5.227], [8.426, 0.208, 14.979], [4.47, 0.942, 7.741], [2.456, 0.18, 11.644], [0.477, 1.61, 7.884], [4.698, 9.013, 7.29], [1.615, 8.083, 7.076], [6.233, 0.761, 16.202], [10.413, 5.933, 9.302], [4.222, 6.594, 6.57], [8.786, 4.089, 13.15], [10.354, 4.171, 11.2], [10.227, 4.294, 7.227], [6.672, 10.283, 8.604], [6.91, 10.176, 15.22], [9.745, 2.703, 17.966], [5.058, 1.201, 6.224], [4.912, 2.97, 14.917], [3.952, 9.093, 5.826], [9.865, 10.435, 9.739], [4.401, 7.62, 5.29], [2.312, 8.982, 5.867], [0.42, 6.954, 7.004], [0.304, 10.158, 16.958], [8.428, 6.353, 7.502], [4.392, 3.36, 9.706], [5.656, 6.439, 7.313], [2.083, 9.094, 13.699], [4.059, 3.789, 8.165], [3.803, 0.687, 10.873], [3.429, 2.156, 10.286], [7.187, 3.236, 9.377], [4.502, 2.638, 5.773], [7.608, 0.792, 7.705], [0.862, 3.185, 7.702], [8.03, 2.126, 8.576], [7.42, 7.259, 11.042], [0.101, 9.286, 12.005], [0.832, 4.884, 10.148], [9.959, 5.845, 7.743], [2.048, 3.235, 6.601], [8.192, 8.69, 11.04], [10.395, 0.1, 8.138], [6.915, 7.052, 9.513], [1.39, 3.783, 9.128], [3.802, 5.15, 5.969], [4.188, 9.991, 9.79], [5.092, 0.684, 11.824], [8.996, 0.065, 7.276], [1.031, 6.168, 13.197], [6.278, 3.363, 14.137], [0.916, 9.347, 7.877], [8.974, 4.018, 14.735], [5.794, 2.52, 9.673], [6.072, 7.135, 11.927], [6.688, 1.162, 6.389], [2.068, 5.502, 10.937], [2.917, 7.122, 7.485], [8.486, 6.097, 11.429], [6.284, 1.939, 21.14], [1.043, 0.715, 21.693], [8.677, 7.435, 22.082], [6.276, 0.138, 25.835], [7.858, 1.158, 20.091], [0.493, 0.799, 13.471], [8.205, 5.914, 24.195], [9.278, 2.48, 20.676], [4.47, 3.682, 17.914], [9.47, 3.874, 23.454], [1.173, 3.356, 21.192], [-0.104, 9.758, 19.228], [9.921, 6.284, 17.094], [7.169, 7.177, 19.642], [2.356, 1.68, 20.323], [5.274, 6.527, 20.924], [-0.19, 2.248, 22.499], [4.803, 5.714, 24.705], [9.029, 10.155, 20.881], [5.106, 2.168, 22.898], [0.254, 8.32, 20.825], [3.116, 9.306, 24.663], [5.081, 9.743, 21.06], [9.852, 5.757, 23.012], [7.142, 7.492, 23.489], [1.887, 3.2, 18.875], [4.267, 8.154, 20.114], [1.757, 8.796, 18.784], [6.188, 4.716, 25.679], [5.964, 4.538, 13.114], [-0.092, 7.415, 23.959], [5.036, 9.757, 24.645], [2.2, 7.306, 20.184], [6.013, 8.249, 21.953], [6.949, 2.581, 23.745], [5.743, 5.938, 22.83], [6.397, 10.124, 19.693], [2.668, 7.828, 22.165], [1.527, 2.377, 23.58], [3.433, 5.621, 21.071], [2.28, 0.449, 23.407], [5.601, 7.785, 24.815], [5.599, 6.847, 14.877], [9.263, 6.875, 20.204], [3.915, 2.974, 21.289], [5.921, 0.17, 23.028], [4.161, 4.001, 23.682], [9.424, 5.122, 21.153], [3.049, 6.446, 25.207], [2.611, 4.254, 22.395], [2.948, 6.417, 18.438], [1.934, 9.033, 16.843], [8.084, 9.172, 24.106], [9.428, 0.706, 23.55], [4.054, 1.381, 19.14], [8.44, 2.301, 25.784], [9.612, 2.526, 15.012], [1.376, 5.54, 23.172], [3.996, 1.192, 24.231], [-0.134, 3.984, 19.476], [8.588, 0.172, 18.357], [7.718, 0.83, 24.666], [3.686, 8.05, 15.877], [9.774, 9.233, 22.768], [7.842, 3.957, 24.88], [8.773, 5.295, 18.691], [3.56, 0.437, 21.729], [6.873, 2.321, 18.585], [1.999, 7.573, 23.963], [0.994, 9.504, 23.711], [5.288, 3.048, 19.64], [2.677, 4.673, 17.686], [5.136, 5.593, 12.019], [9.321, 1.176, 13.811], [0.66, 4.821, 17.45], [3.621, 5.412, 15.839], [6.967, 5.854, 18.383], [4.368, 1.706, 16.904], [0.644, 6.034, 19.699], [8.166, 1.838, 16.911], [9.663, 5.304, 15.316], [2.841, 0.285, 16.573], [6.136, 9.882, 13.805], [5.488, 6.59, 17.516], [6.018, 4.976, 19.734], [-0.015, 7.705, 14.022], [2.796, 4.171, 13.258], [9.436, 8.032, 18.422], [3.405, 3.911, 14.847], [3.691, 6.495, 12.67], [1.031, 1.748, 17.072], [7.315, 8.833, 18.227], [7.883, 3.601, 10.771], [7.839, 6.529, 16.823], [7.41, 3.792, 15.312], [2.552, 3.039, 16.09], [1.068, 0.852, 19.088], [6.898, 8.822, 16.074], [6.618, 0.629, 12.579], [0.638, 7.571, 16.077], [7.286, 7.238, 15.305], [4.292, 8.328, 13.733]]}, "notes_on_the_results": {"known_limit": "Where our DFT code holds a lanthanide's 4f shell in the core, it uses pslibrary's PAW files with an added f projector. That projector was set by agreement with VASP, so a repeat in VASP isn't wholly independent. "}, "run_times": ["melt and quench of 2 cells with the learned potential PET-MAD, 64 runs (174 atoms): 2,247 to 5,195 s each on 4 vCPUs (AMD EPYC, Intel Xeon).", "r²SCAN relaxation in our DFT code, 128 runs (174 atoms): 154 to 872 s each on 16 vCPUs (AMD EPYC, Intel Xeon).", "HSE06 single point in our DFT code, 4 runs (174 atoms): 819 to 1,365 s each on 16 vCPUs (AMD EPYC, Intel Xeon)."]}